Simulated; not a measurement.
{"formula": "Pd2PtZn6", "space_group": "C2/c", "property": "relaxed structure and formation energy", "method": {"name": "r²SCAN", "program": "dft", "known_error": "On alloys and other crystals with few anions or none in our tests, it missed measured formation enthalpies by 0.05 eV per atom and volumes by 1.5% on average. Its competing phases and elements may have used any of our builds. Put on one zero, their energies agreed within 0.13 meV per atom in nine of ten, but about one magnetic run in fifty ended in another state."}, "notes": ["A learned potential took the relaxation's first steps, and DFT finished it. No distortion of lower symmetry was looked for, except any that an order of spins or orbitals brings, so the crystal may be unstable against one.", "The values with spin–orbit coupling rest on a further run, with no atom moved. All the others leave it out.", "The hull is built from a list of measured and predicted phases of these elements, in the same method. Most of those were relaxed by a learned potential and then loosely by DFT, which in a few left the potential's cell as it was.", "In our tests the cohesive energies of 22 transition metals missed by 0.4 eV per atom on average, and a compound carries its elements' errors in proportion.", "The states at the Fermi level are averaged over about 0.1 eV.", "A label such as Zn1 counts that element's sites, in the structure's order.", "The formation energy is relative to fcc Pd (ferromagnetic in r²SCAN, unlike the real metal; the moments lower that metal by about 10 meV per Pd atom), fcc Pt and hcp Zn.", "Our list of phases has no other structure of this formula, so none was compared."], "values": {"formation_energy_eV_per_atom": -0.465, "energy_above_hull_meV_per_atom": 13, "cohesive_energy_eV_per_atom": 2.99, "band_gap_eV": 0.0, "states_at_fermi_level_per_eV_per_atom": 0.22, "unenhanced_sommerfeld_coefficient_mJ_per_K2_per_mol_of_atoms": 0.51, "density_g_per_cm3": 10.52, "volume_Å3_per_atom": 14.03, "magnetic_order": "none", "formation_energy_with_spin_orbit_eV_per_atom": -0.456, "band_gap_with_spin_orbit_eV": 0.0, "states_at_fermi_level_with_spin_orbit_per_eV_per_atom": 0.22, "dimensions_of_bonding": 3, "is_polar": false, "nearest_neighbours_Å": {"Pd–Zn": 2.6, "Pt–Zn": 2.6}, "neighbours": {"Pd": "10 Zn at 2.60 to 2.75 Å", "Pt": "10 Zn at 2.60 to 2.72 Å", "Zn1": "1 Pt at 2.60 Å, 4 Pd at 2.60 to 2.75 Å and 5 Zn at 2.61 to 2.71 Å", "Zn2": "2 Pd at 2.62 and 2.71 Å, 5 Zn at 2.62 to 2.71 Å and 3 Pt (1 at 2.63, 1 at 2.64 and 1 at 2.72 Å)", "Zn3": "4 Pd at 2.60 to 2.73 Å, 5 Zn at 2.61 to 2.71 Å and 1 Pt at 2.72 Å"}, "shortest_distances_of_other_pairs_Å": {"Pd–Pd": 3.2, "Pd–Pt": 3.22, "Pt–Pt": 3.25}, "lowest_mixture_of_other_formulas": [{"formula": "PtZn3", "space_group": "I4/mmm", "share_of_atoms": 0.444, "formation_energy_eV_per_atom": -0.441, "structure_is_from": "the Materials Project"}, {"formula": "PdZn", "space_group": "P4/mmm", "share_of_atoms": 0.333, "formation_energy_eV_per_atom": -0.596, "structure_is_from": "the Materials Project"}, {"formula": "PdZn3", "space_group": "I4/mmm", "share_of_atoms": 0.222, "formation_energy_eV_per_atom": -0.376, "structure_is_from": "the Materials Project"}], "energy_above_that_mixture_meV_per_atom": 13}, "structure": {"cell": {"a": 12.391, "b": 8.927, "c": 4.623, "beta": 98.98}, "sites": [["Pd", "8f", 0.1682, 0.124, 0.0815], ["Pt", "4e", 0, 0.3724, 0.25], ["Zn", "8f", 0.0565, 0.1239, 0.5254], ["Zn", "8f", 0.1105, 0.375, 0.8067], ["Zn", "8f", 0.2219, 0.3742, 0.3596]], "relaxed_in": "r²SCAN", "before_relaxation": {"source": "a calculated one from the Alexandria database", "space_group": "C2/c", "cell": {"a": 12.494, "b": 9.07, "c": 4.696, "beta": 99.57}, "sites": [["Pd", "8f", 0.1682, 0.1234, 0.0816], ["Pt", "4e", 0, 0.3725, 0.25], ["Zn", "8f", 0.0566, 0.1245, 0.5249], ["Zn", "8f", 0.1099, 0.3748, 0.8075], ["Zn", "8f", 0.2222, 0.3738, 0.3592]]}}, "notes_on_the_results": {"notes": ["The relaxed crystal is itself among the listed phases, one from Alexandria.", "No lower state came from starting with parallel spins."]}, "run_times": {"relaxation_and_ground_state": ["The learned potential PET-MAD, first guess at the structure, which DFT may not use (18 atoms): 21 s on 4 vCPUs (AMD EPYC).", "r²SCAN single point (18 atoms, 36 k-points, spin-polarised): 23 s on 4 vCPUs (Intel Xeon).", "r²SCAN single point, 4 runs (18 atoms): from 9 s to 20 s (both of those: 144 k-points, spin-polarised, light settings) on 16 vCPUs, summing to 62 s.", "r²SCAN relaxation, 2 runs (18 atoms): 9 s (147 k-points, 4 steps) and 29 s (384 k-points, 5 steps) on 16 vCPUs (AMD EPYC).", "r²SCAN single point with band energies (18 atoms, 175 k-points, bands at 277 k-points): 40 s on 16 vCPUs (Intel Xeon).", "r²SCAN single point with density of states (18 atoms, 105 k-points, 840-point k-mesh for the density of states): 17 s on 16 vCPUs (AMD EPYC).", "r²SCAN+SOC single point with density of states (18 atoms, 105 k-points, 840-point k-mesh for the density of states): 92 s on 16 vCPUs (Intel Xeon).", "Together these used 69 vCPU-minutes."]}}